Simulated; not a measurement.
{"formula": "Ca3BN3", "space_group": "P4/mmm", "property": "Seebeck coefficient against doping and temperature", "of": {"carriers": "holes"}, "method": {"name": "Boltzmann equation at a constant relaxation time, on HSE06's bands with spin–orbit coupling, as our own script fitted them to its levels and r²SCAN's", "program": "The DFT code and BoltzTraP2 26.3.1", "known_error": "In our tests on 16 doped crystals with gaps under 1 eV in r²SCAN, it missed 66 measured coefficients by 20 μV/K in the median, and nine in ten by under 70. Our checks add no k-points between the lines that a note describes, so a value can occasionally be off by several times what they show, above all where many bands cross near an edge, as in a supercell."}, "notes": ["Each mass is that of one parabolic band with as many holes and the same conductivity or Seebeck coefficient.", "While one sign of carrier conducts, the coefficient depends on how the relaxation time changes with energy, and not on its length. The second set of values has scattering in proportion to the density of states, which in doped crystals missed measurements by more, nearly always falling short, and sometimes had the wrong sign.", "The highest power factor is sought among the dopings of 10¹⁷ to 10²¹ per cm³ that give the coefficient the carriers' own sign, and leave the Fermi level within 0.5 eV of the gap.", "Doping only moves the Fermi level in the static crystal's bands, which is crude at 10²¹ per cm³. Phonon drag and polarons are left out, and whether the crystal can be so doped or so heated isn't calculated."], "caution": "Some of these results are doubtful; see the notes after them.", "values": {"net_doping_per_cm3": [1e+18, 1e+19, 1e+20, 1e+21], "seebeck_coefficient_microvolt_per_K": {"300 K": [595, 397, 203, 41], "600 K": [660, 462, 264, 79], "900 K": [694, 498, 300, 108]}, "seebeck_coefficient_with_scattering_by_density_of_states_microvolt_per_K": {"300 K": [563, 367, 184, 34], "600 K": [644, 445, 250, 66], "900 K": [662, 481, 284, 91]}, "seebeck_coefficient_by_axis_microvolt_per_K": {"a": {"300 K": [595, 397, 203, 41], "600 K": [660, 462, 264, 79], "900 K": [695, 498, 300, 108]}, "c": {"300 K": [null, null, null, null], "600 K": [null, null, null, null], "900 K": [null, null, null, null]}}, "conductivity_over_relaxation_time_1e18_per_ohm_m_s": {"300 K": [0.033, 0.33, 3.3, 31], "600 K": [0.032, 0.32, 3.2, 30], "900 K": [0.031, 0.31, 3.1, 28]}, "conductivity_over_relaxation_time_by_axis_1e18_per_ohm_m_s": {"a": {"300 K": [0.049, 0.49, 4.9, 46], "600 K": [0.048, 0.48, 4.8, 44], "900 K": [0.046, 0.46, 4.6, 43]}, "c": {"300 K": [null, null, null, null], "600 K": [null, null, null, null], "900 K": [null, null, null, null]}}, "undoped_seebeck_coefficient_microvolt_per_K": {"600 K": -340, "900 K": -214}, "undoped_seebeck_coefficient_with_scattering_by_density_of_states_microvolt_per_K": {"600 K": -1035, "900 K": -685}, "undoped_seebeck_coefficient_by_axis_microvolt_per_K": {"a": {"600 K": -5, "900 K": 25}, "c": {"600 K": -1202, "900 K": -842}}, "undoped_conductivity_over_relaxation_time_1e18_per_ohm_m_s": {"600 K": 1.9e-05, "900 K": 0.0022}, "undoped_conductivity_over_relaxation_time_by_axis_1e18_per_ohm_m_s": {"a": {"600 K": 2e-05, "900 K": 0.0024}, "c": {"600 K": 1.6e-05, "900 K": 0.0018}}, "undoped_carriers_of_each_sign_per_cm3": {"600 K": 190000000000000.0, "900 K": 2.4e+16}, "fermi_level_below_the_valence_band_top_eV": {"300 K": [-0.11, -0.05, 0.02, 0.18], "600 K": [-0.28, -0.16, -0.03, 0.18], "900 K": [-0.46, -0.28, -0.09, 0.17]}, "conductivity_mass_in_electron_masses": {"300 K": [0.86, 0.86, 0.86, 0.92], "600 K": [0.88, 0.88, 0.88, 0.95], "900 K": [0.91, 0.91, 0.92, 0.99]}, "seebeck_mass_in_electron_masses": {"300 K": [2.2, 2.2, 2.1, 1.4], "600 K": [1.8, 1.8, 1.8, 1.4], "900 K": [1.6, 1.6, 1.6, 1.3]}, "highest_power_factor_over_relaxation_time_1e10_W_per_m_K2_s": {"300 K": 14, "600 K": 28, "900 K": 40}, "doping_at_that_power_factor_per_cm3": {"300 K": 2e+20, "600 K": 3e+20, "900 K": 4e+20}, "seebeck_coefficient_at_that_power_factor_microvolt_per_K": {"300 K": 160, "600 K": 170, "900 K": 172}, "gap_of_these_bands_eV": 1.32}, "structure": {"cell": {"a": 3.548, "c": 8.108}, "sites": [["Ca", "1a", 0, 0, 0], ["Ca", "2h", 0.5, 0.5, 0.2771], ["B", "1b", 0, 0, 0.5], ["N", "1c", 0.5, 0.5, 0], ["N", "2g", 0, 0, 0.334]], "relaxed_in": "r²SCAN", "starting_structure": "a measured one from the Crystallography Open Database"}, "ground_state": {"method": "r²SCAN", "program": "dft", "energy_above_hull_meV_per_atom": 0, "magnetic_order": "none"}, "notes_on_the_results": {"notes": ["The bands are r²SCAN's, corrected by a fit to HSE06's own levels at 63 k-points. Near the edges the fit misses a point that is left out of it by about 1 meV, on average.", "The bands have a gap of 1.32 eV, against a gap of 0.87 eV in r²SCAN with spin–orbit coupling.", "Within 0.3 eV of their top, the valence bands have maxima at Z (one valley) and at Z (one valley, 0.02 eV lower). Valleys with a barrier of under 15 meV between them count as one. Where two bands cross, the interpolation can make the crossing look like a valley.", "The sums count the calculated bands' states within 1.2 eV of the band edges, with BoltzTraP2's limit on the Fermi function's argument (fd._FD_XMAX) set to 60. For the second set, our script finds the mean squared velocity at each energy in bins of 0.005 meV, on up to eight randomly shifted k-meshes.", "BoltzTraP2 interpolated the bands from 228 k-points that symmetry leaves distinct, and misses further points near the edges by about 1 meV. The crystal's lattice planes lie up to 8.1 Å apart, so each k-point near a band edge was put on a line of 12 across the zone, at right angles to those planes. As a check, the sums were repeated with lines of half as many, and with a Fourier series that is smoother from one line to the next, each time with other random shifts. That changes the given tables of Seebeck coefficients and conductivities by 3% or less, with a coefficient's size taken as at least 86 μV/K and at most 500. The values along an axis are null wherever it conducts under 2% as well as the best, since the fit's errors of a few meV can exceed the bands' own dispersion along it.", "At 900 K and light doping, the undoped crystal's own electrons and holes shrink the second set's values. Those values then hang on the gap.", "The undoped values hang on the gap, and the coefficient above all on the assumption that electrons and holes have the same relaxation time. At 600 and 900 K they hold only for a perfect crystal, since a real one's defects can outnumber so few carriers. At 300 K so few carriers cross the gap that they aren't given.", "The values without an axis are for grains of all orientations side by side. It can conduct under 5% as well along c as it does at best, so the coefficient there is of little use, and a few carriers of the other sign can set it.", "The remaining notes are on the crystal's structure and ground state.", "At its size, the gap in r²SCAN is typically 20 to 40% too narrow, by our tests, and can be under half the real one."]}, "run_times": {"this_property": ["r²SCAN+SOC single point with band energies, 4 runs (7 atoms, 192 k-points): from 8 s (bands at 50 k-points) to 14 s (bands at 100 k-points) on 16 vCPUs, summing to 41 s.", "r²SCAN+SOC single point with band energies (7 atoms, 192 k-points, bands at 15 k-points): 16 s on 4 vCPUs (AMD EPYC).", "Gaussian-process model of a hybrid's correction to the bands, 3 runs: 1 to 2 s each on 4 vCPUs (AMD EPYC), summing to 4 s.", "HSE06+SOC single point with band energies, 2 runs (7 atoms, 64 k-points, light settings): 47 s (bands at 20 k-points) and 51 s (bands at 28 k-points) on 16 vCPUs (AMD EPYC).", "BoltzTraP2, band interpolation and Boltzmann transport, 3 runs (7 atoms, 4 bands): from 7 s to 8 s (both of those: 228 irreducible k-points) on 4 vCPUs (AMD EPYC), summing to 23 s.", "BoltzTraP2, band interpolation and search for valleys (7 atoms, 4 bands, 134 irreducible k-points): 3 s on 4 vCPUs (AMD EPYC).", "Together these used 40 vCPU-minutes."]}}